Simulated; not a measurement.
{"formula": "RhSb3", "space_group": "Im-3", "property": "the elastic constants, and the bulk, shear and Young's moduli, in a hybrid", "method": {"name": "small strains in a hybrid, starting from the crystal as relaxed in HSEsol", "program": "dft", "run_in": "HSEsol", "as_run": ["The DFT code strained the relaxed crystal in HSEsol. Its stresses are corrected for a coarse k-mesh by runs of r²SCAN. r²SCAN has next to no gap there, so that correction is rough. In our tests of HSE06 on six metals, a third fewer k-points along each axis of the coarse mesh moved the bulk modulus by up to 1% and the shear modulus by up to 17%."], "in_general": "The crystal is strained slightly along each independent direction, in the hybrid that relaxed it and its own magnetic order. Each cell's atoms are relaxed on a coarse k-mesh, and r²SCAN's change of stress on a fine one corrects for that, except in a magnetic or correlated insulator, or where a strain nearly closes r²SCAN's gap. The moduli are Hill's means at 0 K. The DFT code relaxes the crystal and each strained cell's atoms, and gives the stresses. Our own scripts combine them and fit the constants.", "caveats": ["Those differ slightly, which adds to the error of any difference between the runs, and can by itself fail a check."]}, "values": {"bulk_modulus_in_GPa": 111, "shear_modulus_in_GPa": 67, "Young's_modulus_in_GPa": 166}, "structure": {"cell": {"a": 9.179}, "sites": [["Rh", "8c", 0.25, 0.25, 0.25], ["Sb", "24g", 0, 0.1545, 0.34]], "relaxed_in": "HSEsol", "starting_structure": "a measured one from the Crystallography Open Database"}, "notes_on_the_results": {"notes": ["The DFT code strained the relaxed crystal in HSEsol. Its stresses are corrected for a coarse k-mesh by runs of r²SCAN. r²SCAN has next to no gap there, so that correction is rough. In our tests of HSE06 on six metals, a third fewer k-points along each axis of the coarse mesh moved the bulk modulus by up to 1% and the shear modulus by up to 17%.", "Elastic constants in GPa (atoms relaxed under strains of about 2%): C₁₁ = 220, C₁₂ = 56.7, C₄₄ = 58.1.", "A polycrystal, by Hill's mean: bulk modulus 111 GPa, shear modulus 66.5 GPa, Young's modulus 166 GPa, Poisson's ratio 0.25.", "Held at the hybrid's lattice and not its own, and with its atoms relaxed, r²SCAN gives a bulk modulus of 119 GPa and a shear modulus of 64.0 GPa."]}, "run_times": {"this_calculation": ["r²SCAN relaxation in a fixed cell for the elastic constants, 3 runs (16 atoms, 8×8×8 k-mesh): from 43 s (4 steps) to 5.4 min (6 steps) on 16 vCPUs, summing to 8.2 min.", "HSEsol relaxation in a fixed cell for the elastic constants, 2 runs (16 atoms, 3×3×3 k-mesh, 3 steps): 4.1 to 7.9 min each on 16 vCPUs (AMD EPYC).", "r²SCAN single point for the elastic constants, 2 runs (16 atoms, 3×3×3 k-mesh): 10 to 11 s each on 4 vCPUs (AMD EPYC).", "r²SCAN single point for the elastic constants, 2 runs (16 atoms, 8×8×8 k-mesh): 25 to 27 s each on 16 vCPUs (AMD EPYC).", "Together these used 5.6 vCPU-hours."]}}